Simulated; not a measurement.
{"material": "amorphous Sc₀.₈B₀.₂O₁.₅ on 4H-SiC", "family": "amorphous insulators on GaN and silicon carbide", "design": {"channel": "4H-SiC", "host": "Sc", "guest": "B", "share": 0.2, "nitrogen": 0}, "what": "one periodic stack of amorphous Sc₀.₈B₀.₂O₁.₅ and 4H-SiC(0001), with two interfaces", "formula": "Sc32B8C120H24O72Si120", "method": "Quenched from the melt with the learned potential PET-MAD, and partly relaxed in r²SCAN with the channel's inner planes held. The barriers use this stack's line-up, HSE06 edges for the channel, and dielectric-dependent PBE0 edges for the vibrating glass. The channel is two mirrored halves, whose backs are capped with hydrogen and face each other across a gap.", "check_against_measurements": {"summary": "Barriers for holes were compared with 18 photoemission values from three groups, mostly of simple oxides on GaN. A change of insulator within one group's values was 0.63 eV off, against 1.03 eV for predicting no change, but among the metal oxides alone it was hardly better than predicting no change. Barriers for electrons failed the same check (1.6 eV off, no better than no change), and oxynitrides, the interface's own dipole and the other properties are unchecked.", "properties": {"barrier for holes": {"bar": "missed, with an error in a change of 0.63 eV, where 0.5 was allowed and predicting no change gives 1.03", "least_change_taken_as_resolved": "0.65 eV"}}, "failed": {"barrier for electrons": "an error in a change of 1.63 eV, against a bar of 0.50 and 1.60 for predicting no change"}}, "known_limit": "Against 12 measured cases on GaN and SiC, ten of this method's conduction edges were within about 0.8 eV, as often high as low. MgO's was about 3 eV too low, and that of an oxide of Al and Ti 1.5 eV too high. So a change in the barrier for electrons between insulators was no better than predicting none.", "caveats": ["By our own rule, a cell is partly crystallised if its cations' strongest Bragg peak is over half a perfect crystal's. Glassy ones have 0.15 to 0.4 of it, and some lie between.", "The hybrid's gaps of these glasses can miss those of real films by about 2 eV either way. Silica's is 9.9 eV against a measured 8.9 (Afanas'ev and Stesmans, 2000), and MgO's barriers on GaN are 2.3 eV for holes and 0.1 for electrons, against a measured 1.2 and 2.8 (Supardan and colleagues, 2019)."], "quench_ps": 13.8, "partly_crystallised": false, "strongest_bragg_peak_of_the_cations": 0.229, "barriers_ev": {"electrons": 1.273, "holes": 2.022}, "r2scan_gap_at_one_k_point_ev": 2.027, "largest_force_left_ev_angstrom": 0.099, "structure_from_learned_potential": {"lattice_angstrom": [[9.228, 5.328, 0.0], [-9.228, 5.328, 0.0], [0.0, 0.0, 43.979]], "sites_fractional": [["Si", 0.0044, 0.5038, 0.6239], ["Si", 0.1687, 0.8372, 0.6243], ["Si", 0.0066, 0.007, 0.6238], ["Si", 0.1743, 0.3399, 0.6231], ["Si", 0.3372, 0.6715, 0.6227], ["Si", 0.3395, 0.172, 0.6233], ["Si", 0.4994, 0.5029, 0.6223], ["Si", 0.6706, 0.8365, 0.6242], ["Si", 0.5051, 0.0013, 0.6235], ["Si", 0.6709, 0.3411, 0.6229], ["Si", 0.8393, 0.6729, 0.6232], ["Si", 0.8341, 0.1668, 0.6233], ["C", 0.1683, 0.6706, 0.6094], ["C", 0.3368, 0.0022, 0.6098], ["C", 0.1725, 0.1718, 0.6089], ["C", 0.3357, 0.5049, 0.6081], ["C", 0.5044, 0.8366, 0.6086], ["C", 0.5032, 0.3375, 0.6084], ["C", 0.67, 0.6689, 0.6095], ["C", 0.8377, 0.0026, 0.609], ["C", 0.6691, 0.1711, 0.6095], ["C", 0.8391, 0.5052, 0.6092], ["C", 0.0045, 0.8391, 0.6094], ["C", 0.0029, 0.3359, 0.6101], ["Si", 0.1666, 0.6674, 0.5662], ["Si", 0.3337, 1.0, 0.5663], ["Si", 0.1675, 0.1675, 0.566], ["Si", 0.3336, 0.5007, 0.5656], ["Si", 0.5009, 0.834, 0.566], ["Si", 0.5003, 0.3338, 0.5657], ["Si", 0.6672, 0.6672, 0.5662], ["Si", 0.834, 0.0002, 0.5662], ["Si", 0.6668, 0.1671, 0.5662], ["Si", 0.8344, 0.5009, 0.566], ["Si", 0.0007, 0.8344, 0.5662], ["Si", 0.0004, 0.3338, 0.5664], ["C", 0.1667, 0.5, 0.5517], ["C", 0.3333, 0.8333, 0.5517], ["C", 0.1667, 1.0, 0.5517], ["C", 0.3333, 0.3333, 0.5517], ["C", 0.5, 0.6667, 0.5517], ["C", 0.5, 0.1667, 0.5517], ["C", 0.6667, 0.5, 0.5517], ["C", 0.8333, 0.8333, 0.5517], ["C", 0.6667, 1.0, 0.5517], ["C", 0.8333, 0.3333, 0.5517], ["C", 0.0, 0.6667, 0.5517], ["C", 0.0, 0.1667, 0.5517], ["Si", 0.1667, 0.5, 0.5086], ["Si", 0.3333, 0.8333, 0.5086], ["Si", 0.1667, 1.0, 0.5086], ["Si", 0.3333, 0.3333, 0.5086], ["Si", 0.5, 0.6667, 0.5086], ["Si", 0.5, 0.1667, 0.5086], ["Si", 0.6667, 0.5, 0.5086], ["Si", 0.8333, 0.8333, 0.5086], ["Si", 0.6667, 1.0, 0.5086], ["Si", 0.8333, 0.3333, 0.5086], ["Si", 0.0, 0.6667, 0.5086], ["Si", 0.0, 0.1667, 0.5086], ["C", 0.1667, 0.6667, 0.4943], ["C", 0.3333, 0.0, 0.4943], ["C", 0.1667, 0.1667, 0.4943], ["C", 0.3333, 0.5, 0.4943], ["C", 0.5, 0.8333, 0.4943], ["C", 0.5, 0.3333, 0.4943], ["C", 0.6667, 0.6667, 0.4943], ["C", 0.8333, 0.0, 0.4943], ["C", 0.6667, 0.1667, 0.4943], ["C", 0.8333, 0.5, 0.4943], ["C", 0.0, 0.8333, 0.4943], ["C", 0.0, 0.3333, 0.4943], ["Si", 0.1667, 0.6667, 0.4514], ["Si", 0.3333, 0.0, 0.4514], ["Si", 0.1667, 0.1667, 0.4514], ["Si", 0.3333, 0.5, 0.4514], ["Si", 0.5, 0.8333, 0.4514], ["Si", 0.5, 0.3333, 0.4514], ["Si", 0.6667, 0.6667, 0.4514], ["Si", 0.8333, 0.0, 0.4514], ["Si", 0.6667, 0.1667, 0.4514], ["Si", 0.8333, 0.5, 0.4514], ["Si", 0.0, 0.8333, 0.4514], ["Si", 0.0, 0.3333, 0.4514], ["C", 1.0, 0.5, 0.4372], ["C", 0.1667, 0.8333, 0.4372], ["C", 0.0, 0.0, 0.4372], ["C", 0.1667, 0.3333, 0.4372], ["C", 0.3333, 0.6667, 0.4372], ["C", 0.3333, 0.1667, 0.4372], ["C", 0.5, 0.5, 0.4372], ["C", 0.6667, 0.8333, 0.4372], ["C", 0.5, 1.0, 0.4372], ["C", 0.6667, 0.3333, 0.4372], ["C", 0.8333, 0.6667, 0.4372], ["C", 0.8333, 0.1667, 0.4372], ["Si", 1.0, 0.5, 0.3941], ["Si", 0.1667, 0.8333, 0.3941], ["Si", 0.0, 0.0, 0.3941], ["Si", 0.1667, 0.3333, 0.3941], ["Si", 0.3333, 0.6667, 0.3941], ["Si", 0.3333, 0.1667, 0.3941], ["Si", 0.5, 0.5, 0.3941], ["Si", 0.6667, 0.8333, 0.3941], ["Si", 0.5, 1.0, 0.3941], ["Si", 0.6667, 0.3333, 0.3941], ["Si", 0.8333, 0.6667, 0.3941], ["Si", 0.8333, 0.1667, 0.3941], ["C", 0.1667, 0.6667, 0.3798], ["C", 0.3333, 0.0, 0.3798], ["C", 0.1667, 0.1667, 0.3798], ["C", 0.3333, 0.5, 0.3798], ["C", 0.5, 0.8333, 0.3798], ["C", 0.5, 0.3333, 0.3798], ["C", 0.6667, 0.6667, 0.3798], ["C", 0.8333, 0.0, 0.3798], ["C", 0.6667, 0.1667, 0.3798], ["C", 0.8333, 0.5, 0.3798], ["C", 0.0, 0.8333, 0.3798], ["C", 0.0, 0.3333, 0.3798], ["H", 0.1667, 0.6667, 0.3554], ["H", 0.3333, 0.0, 0.3554], ["H", 0.1667, 0.1667, 0.3554], ["H", 0.3333, 0.5, 0.3554], ["H", 0.5, 0.8333, 0.3554], ["H", 0.5, 0.3333, 0.3554], ["H", 0.6667, 0.6667, 0.3554], ["H", 0.8333, 0.0, 0.3554], ["H", 0.6667, 0.1667, 0.3554], ["H", 0.8333, 0.5, 0.3554], ["H", 0.0, 0.8333, 0.3554], ["H", 0.0, 0.3333, 0.3554], ["Si", 0.9908, 0.4919, 0.9987], ["Si", 0.1612, 0.8348, 0.9975], ["Si", 0.9972, 0.0018, 0.0008], ["Si", 0.1608, 0.3276, 0.9979], ["Si", 0.3294, 0.665, 0.0078], ["Si", 0.3301, 0.1668, 0.9999], ["Si", 0.4974, 0.5016, 0.998], ["Si", 0.6681, 0.8326, 0.0011], ["Si", 0.4974, 0.0026, 0.9989], ["Si", 0.6639, 0.3326, 0.0003], ["Si", 0.8303, 0.6644, 0.0008], ["Si", 0.829, 0.1637, 0.997], ["C", 0.1611, 0.6656, 0.0122], ["C", 0.3292, 0.9977, 0.0133], ["C", 0.1651, 0.1672, 0.0146], ["C", 0.3281, 0.4967, 0.0137], ["C", 0.4981, 0.8336, 0.0136], ["C", 0.4969, 0.3346, 0.0138], ["C", 0.6633, 0.6646, 0.0146], ["C", 0.8305, 0.0007, 0.0148], ["C", 0.6644, 0.1651, 0.0139], ["C", 0.8312, 0.4986, 0.0148], ["C", 0.998, 0.8332, 0.0141], ["C", 0.9967, 0.3297, 0.0132], ["Si", 0.1647, 0.6666, 0.0573], ["Si", 0.3324, 0.9999, 0.0567], ["Si", 0.1662, 0.1669, 0.0572], ["Si", 0.3323, 0.4983, 0.0576], ["Si", 0.5006, 0.8344, 0.0578], ["Si", 0.4997, 0.3338, 0.0568], ["Si", 0.6664, 0.6659, 0.0572], ["Si", 0.8333, 0.0008, 0.0572], ["Si", 0.6667, 0.1667, 0.0567], ["Si", 0.8327, 0.4992, 0.0573], ["Si", 0.0001, 0.8338, 0.057], ["Si", 0.9987, 0.3318, 0.0564], ["C", 0.1667, 0.5, 0.0714], ["C", 0.3333, 0.8333, 0.0714], ["C", 0.1667, 1.0, 0.0714], ["C", 0.3333, 0.3333, 0.0714], ["C", 0.5, 0.6667, 0.0714], ["C", 0.5, 0.1667, 0.0714], ["C", 0.6667, 0.5, 0.0714], ["C", 0.8333, 0.8333, 0.0714], ["C", 0.6667, 1.0, 0.0714], ["C", 0.8333, 0.3333, 0.0714], ["C", 0.0, 0.6667, 0.0714], ["C", 0.0, 0.1667, 0.0714], ["Si", 0.1667, 0.5, 0.1145], ["Si", 0.3333, 0.8333, 0.1145], ["Si", 0.1667, 1.0, 0.1145], ["Si", 0.3333, 0.3333, 0.1145], ["Si", 0.5, 0.6667, 0.1145], ["Si", 0.5, 0.1667, 0.1145], ["Si", 0.6667, 0.5, 0.1145], ["Si", 0.8333, 0.8333, 0.1145], ["Si", 0.6667, 1.0, 0.1145], ["Si", 0.8333, 0.3333, 0.1145], ["Si", 0.0, 0.6667, 0.1145], ["Si", 0.0, 0.1667, 0.1145], ["C", 0.1667, 0.6667, 0.1288], ["C", 0.3333, 0.0, 0.1288], ["C", 0.1667, 0.1667, 0.1288], ["C", 0.3333, 0.5, 0.1288], ["C", 0.5, 0.8333, 0.1288], ["C", 0.5, 0.3333, 0.1288], ["C", 0.6667, 0.6667, 0.1288], ["C", 0.8333, 0.0, 0.1288], ["C", 0.6667, 0.1667, 0.1288], ["C", 0.8333, 0.5, 0.1288], ["C", 0.0, 0.8333, 0.1288], ["C", 0.0, 0.3333, 0.1288], ["Si", 0.1667, 0.6667, 0.1718], ["Si", 0.3333, 0.0, 0.1718], ["Si", 0.1667, 0.1667, 0.1718], ["Si", 0.3333, 0.5, 0.1718], ["Si", 0.5, 0.8333, 0.1718], ["Si", 0.5, 0.3333, 0.1718], ["Si", 0.6667, 0.6667, 0.1718], ["Si", 0.8333, 0.0, 0.1718], ["Si", 0.6667, 0.1667, 0.1718], ["Si", 0.8333, 0.5, 0.1718], ["Si", 0.0, 0.8333, 0.1718], ["Si", 0.0, 0.3333, 0.1718], ["C", 1.0, 0.5, 0.1859], ["C", 0.1667, 0.8333, 0.1859], ["C", 0.0, 0.0, 0.1859], ["C", 0.1667, 0.3333, 0.1859], ["C", 0.3333, 0.6667, 0.1859], ["C", 0.3333, 0.1667, 0.1859], ["C", 0.5, 0.5, 0.1859], ["C", 0.6667, 0.8333, 0.1859], ["C", 0.5, 1.0, 0.1859], ["C", 0.6667, 0.3333, 0.1859], ["C", 0.8333, 0.6667, 0.1859], ["C", 0.8333, 0.1667, 0.1859], ["Si", 1.0, 0.5, 0.229], ["Si", 0.1667, 0.8333, 0.229], ["Si", 0.0, 0.0, 0.229], ["Si", 0.1667, 0.3333, 0.229], ["Si", 0.3333, 0.6667, 0.229], ["Si", 0.3333, 0.1667, 0.229], ["Si", 0.5, 0.5, 0.229], ["Si", 0.6667, 0.8333, 0.229], ["Si", 0.5, 1.0, 0.229], ["Si", 0.6667, 0.3333, 0.229], ["Si", 0.8333, 0.6667, 0.229], ["Si", 0.8333, 0.1667, 0.229], ["C", 0.1667, 0.6667, 0.2433], ["C", 0.3333, 0.0, 0.2433], ["C", 0.1667, 0.1667, 0.2433], ["C", 0.3333, 0.5, 0.2433], ["C", 0.5, 0.8333, 0.2433], ["C", 0.5, 0.3333, 0.2433], ["C", 0.6667, 0.6667, 0.2433], ["C", 0.8333, 0.0, 0.2433], ["C", 0.6667, 0.1667, 0.2433], ["C", 0.8333, 0.5, 0.2433], ["C", 0.0, 0.8333, 0.2433], ["C", 0.0, 0.3333, 0.2433], ["H", 0.1667, 0.6667, 0.2677], ["H", 0.3333, 0.0, 0.2677], ["H", 0.1667, 0.1667, 0.2677], ["H", 0.3333, 0.5, 0.2677], ["H", 0.5, 0.8333, 0.2677], ["H", 0.5, 0.3333, 0.2677], ["H", 0.6667, 0.6667, 0.2677], ["H", 0.8333, 0.0, 0.2677], ["H", 0.6667, 0.1667, 0.2677], ["H", 0.8333, 0.5, 0.2677], ["H", 0.0, 0.8333, 0.2677], ["H", 0.0, 0.3333, 0.2677], ["Sc", 0.884, 0.3242, 0.7443], ["O", 0.8466, 0.6762, 0.6607], ["O", 0.0553, 0.7673, 0.806], ["O", 0.1661, 0.8416, 0.6625], ["O", 0.5303, 0.6946, 0.836], ["Sc", 0.0087, 0.189, 0.6851], ["Sc", 0.1806, 0.4016, 0.8712], ["O", 0.8289, 0.6644, 0.9639], ["O", 0.504, 0.7542, 0.9123], ["O", 0.7554, 0.6731, 0.9055], ["O", 0.1532, 0.8303, 0.9601], ["O", 0.0208, 0.1606, 0.8343], ["Sc", 0.9435, 0.7438, 0.8788], ["O", 0.873, 0.3836, 0.9042], ["O", 0.362, 0.0067, 0.7066], ["Sc", 0.8345, 0.8315, 0.938], ["Sc", 0.6369, 0.4835, 0.7508], ["O", 0.9046, 0.1896, 0.7711], ["O", 0.5768, 0.1968, 0.8597], ["O", 0.0594, 0.2079, 0.8989], ["O", 0.1899, 0.4916, 0.9109], ["O", 0.6469, 0.1393, 0.7189], ["Sc", 0.3873, 0.5512, 0.9256], ["Sc", 0.5341, 0.1923, 0.6883], ["O", 0.3338, 0.1816, 0.9043], ["Sc", 0.3425, 0.3923, 0.6956], ["O", 0.1286, 0.6334, 0.707], ["O", 0.2849, 0.8345, 0.7587], ["O", 0.4224, 0.4912, 0.8842], ["O", 0.3336, 0.6773, 0.6593], ["O", 0.0274, 0.0243, 0.6611], ["Sc", 0.8058, 0.496, 0.9315], ["Sc", 0.2509, 0.6313, 0.7576], ["Sc", 0.3292, 0.8141, 0.6876], ["O", 0.1747, 0.1668, 0.7746], ["Sc", 0.019, 0.3379, 0.8081], ["O", 0.67, 0.3568, 0.66], ["Sc", 0.4673, 0.026, 0.7479], ["O", 0.5735, 0.0775, 0.9055], ["O", 0.0142, 0.6771, 0.9173], ["B", 0.0784, 0.804, 0.9326], ["O", 0.9335, 0.8918, 0.7792], ["B", 0.7019, 0.2721, 0.791], ["O", 0.1595, 0.3183, 0.9607], ["O", 0.2478, 0.0026, 0.8144], ["B", 0.4624, 0.7499, 0.8176], ["O", 0.676, 0.8396, 0.9643], ["O", 0.8636, 0.0481, 0.7151], ["B", 0.1444, 0.8651, 0.8275], ["B", 0.0551, 0.5035, 0.6906], ["B", 0.4869, 0.6745, 0.7188], ["O", 0.5009, 0.0067, 0.962], ["Sc", 0.4539, 0.5009, 0.8087], ["O", 0.5948, 0.6413, 0.7176], ["Sc", 0.4972, 0.189, 0.9338], ["O", 0.4203, 0.3101, 0.832], ["O", 0.839, 0.8444, 0.8528], ["O", 0.6616, 0.3339, 0.9635], ["O", 0.3498, 0.1757, 0.6607], ["O", 0.8266, 0.1592, 0.9599], ["B", 0.3185, 0.2253, 0.7643], ["O", 0.3471, 0.1188, 0.7566], ["Sc", 0.8426, 0.7326, 0.8128], ["Sc", 0.476, 0.3329, 0.8773], ["Sc", 0.6256, 0.9536, 0.9326], ["O", 0.6733, 0.843, 0.6607], ["Sc", 0.6324, 0.7318, 0.8802], ["O", 0.803, 0.3159, 0.8131], ["Sc", 0.6825, 0.9854, 0.6912], ["O", 0.7251, 0.3568, 0.7652], ["O", 0.0358, 0.432, 0.8492], ["O", 0.5763, 0.1359, 0.7901], ["Sc", 0.9832, 0.7092, 0.6977], ["O", 0.2386, 0.3988, 0.8201], ["O", 0.4821, 0.5133, 0.962], ["O", 0.6651, 0.5883, 0.7903], ["O", 0.1845, 0.3466, 0.6604], ["O", 0.3452, 0.56, 0.7233], ["O", 0.6178, 0.3706, 0.9089], ["O", 0.8369, 0.5803, 0.8494], ["Sc", 0.1918, 0.0348, 0.6914], ["O", 0.8294, 0.1548, 0.6605], ["Sc", 0.8386, 0.3953, 0.8585], ["O", 0.514, 0.3567, 0.7097], ["Sc", 0.9645, 0.0568, 0.754], ["O", 0.512, 0.0001, 0.6613], ["O", 0.0092, 0.3748, 0.7051], ["Sc", 0.1626, 0.1371, 0.9315], ["O", 0.5005, 0.8132, 0.7158], ["O", 0.453, 0.8684, 0.8254], ["O", 0.755, 0.1322, 0.8665], ["O", 0.4881, 0.4982, 0.6595], ["O", 0.1773, 0.2011, 0.7111], ["B", 0.6369, 0.1321, 0.8781], ["Sc", 0.2083, 0.1904, 0.8207], ["O", 0.776, 0.9346, 0.9061], ["Sc", 0.9981, 0.3432, 0.9318], ["O", 0.4165, 0.3692, 0.7674], ["Sc", 0.6643, 0.5376, 0.685], ["O", 0.9746, 0.4794, 0.9621], ["O", 0.4034, 0.6688, 0.791], ["O", 0.3269, 0.1634, 0.9629], ["O", 0.0552, 0.91, 0.9187], ["O", 0.0639, 0.8851, 0.7233], ["O", 0.0609, 0.4736, 0.7698], ["Sc", 0.4559, 0.0508, 0.827], ["O", 0.9965, 0.0057, 0.964], ["Sc", 0.8957, 0.0594, 0.87], ["Sc", 0.141, 0.91, 0.7686], ["O", 0.8084, 0.5638, 0.7189], ["O", 0.0074, 0.5125, 0.6619], ["O", 0.1376, 0.8529, 0.8574]]}, "structure_after_r2scan": {"lattice_angstrom": [[9.228, 5.328, 0.0], [-9.228, 5.328, 0.0], [0.0, 0.0, 43.979]], "sites_fractional": [["Si", 0.0038, 0.5024, 0.6237], ["Si", 0.1682, 0.8354, 0.6238], ["Si", 0.0059, 0.005, 0.6234], ["Si", 0.1747, 0.3389, 0.6227], ["Si", 0.3373, 0.6699, 0.6224], ["Si", 0.3396, 0.1707, 0.6231], ["Si", 0.4993, 0.5012, 0.6221], ["Si", 0.6705, 0.8352, 0.6236], ["Si", 0.5052, 0.0002, 0.6231], ["Si", 0.6707, 0.3396, 0.6229], ["Si", 0.8388, 0.6711, 0.6231], ["Si", 0.8342, 0.1656, 0.6228], ["C", 0.1683, 0.669, 0.6093], ["C", 0.3367, 0.001, 0.6098], ["C", 0.1723, 0.1705, 0.6088], ["C", 0.3362, 0.5038, 0.6079], ["C", 0.5043, 0.8354, 0.6084], ["C", 0.5031, 0.3362, 0.6083], ["C", 0.6698, 0.6676, 0.6094], ["C", 0.8377, 0.0014, 0.6087], ["C", 0.6693, 0.1701, 0.6094], ["C", 0.8387, 0.5039, 0.6092], ["C", 0.0039, 0.8372, 0.6094], ["C", 0.0032, 0.3351, 0.6099], ["Si", 0.1666, 0.6672, 0.5661], ["Si", 0.3337, 0.9998, 0.5663], ["Si", 0.1676, 0.1673, 0.566], ["Si", 0.3337, 0.5005, 0.5655], ["Si", 0.5008, 0.8337, 0.5659], ["Si", 0.5002, 0.3336, 0.5657], ["Si", 0.6671, 0.6668, 0.5662], ["Si", 0.8341, 1.0, 0.566], ["Si", 0.6668, 0.167, 0.5661], ["Si", 0.8343, 0.5006, 0.5661], ["Si", 0.0006, 0.834, 0.5661], ["Si", 0.0005, 0.3336, 0.5663], ["C", 0.1667, 0.5, 0.5517], ["C", 0.3333, 0.8333, 0.5517], ["C", 0.1667, 1.0, 0.5517], ["C", 0.3333, 0.3333, 0.5517], ["C", 0.5, 0.6667, 0.5517], ["C", 0.5, 0.1667, 0.5517], ["C", 0.6667, 0.5, 0.5517], ["C", 0.8333, 0.8333, 0.5517], ["C", 0.6667, 1.0, 0.5517], ["C", 0.8333, 0.3333, 0.5517], ["C", 0.0, 0.6667, 0.5517], ["C", 0.0, 0.1667, 0.5517], ["Si", 0.1667, 0.5, 0.5086], ["Si", 0.3333, 0.8333, 0.5086], ["Si", 0.1667, 1.0, 0.5086], ["Si", 0.3333, 0.3333, 0.5086], ["Si", 0.5, 0.6667, 0.5086], ["Si", 0.5, 0.1667, 0.5086], ["Si", 0.6667, 0.5, 0.5086], ["Si", 0.8333, 0.8333, 0.5086], ["Si", 0.6667, 1.0, 0.5086], ["Si", 0.8333, 0.3333, 0.5086], ["Si", 0.0, 0.6667, 0.5086], ["Si", 0.0, 0.1667, 0.5086], ["C", 0.1667, 0.6667, 0.4943], ["C", 0.3333, 0.0, 0.4943], ["C", 0.1667, 0.1667, 0.4943], ["C", 0.3333, 0.5, 0.4943], ["C", 0.5, 0.8333, 0.4943], ["C", 0.5, 0.3333, 0.4943], ["C", 0.6667, 0.6667, 0.4943], ["C", 0.8333, 0.0, 0.4943], ["C", 0.6667, 0.1667, 0.4943], ["C", 0.8333, 0.5, 0.4943], ["C", 0.0, 0.8333, 0.4943], ["C", 0.0, 0.3333, 0.4943], ["Si", 0.1667, 0.6667, 0.4514], ["Si", 0.3333, 0.0, 0.4514], ["Si", 0.1667, 0.1667, 0.4514], ["Si", 0.3333, 0.5, 0.4514], ["Si", 0.5, 0.8333, 0.4514], ["Si", 0.5, 0.3333, 0.4514], ["Si", 0.6667, 0.6667, 0.4514], ["Si", 0.8333, 0.0, 0.4514], ["Si", 0.6667, 0.1667, 0.4514], ["Si", 0.8333, 0.5, 0.4514], ["Si", 0.0, 0.8333, 0.4514], ["Si", 0.0, 0.3333, 0.4514], ["C", 1.0, 0.5, 0.4372], ["C", 0.1667, 0.8333, 0.4372], ["C", 0.0, 0.0, 0.4372], ["C", 0.1667, 0.3333, 0.4372], ["C", 0.3333, 0.6667, 0.4372], ["C", 0.3333, 0.1667, 0.4372], ["C", 0.5, 0.5, 0.4372], ["C", 0.6667, 0.8333, 0.4372], ["C", 0.5, 1.0, 0.4372], ["C", 0.6667, 0.3333, 0.4372], ["C", 0.8333, 0.6667, 0.4372], ["C", 0.8333, 0.1667, 0.4372], ["Si", 1.0, 0.5, 0.3941], ["Si", 0.1667, 0.8333, 0.3941], ["Si", 0.0, 0.0, 0.3941], ["Si", 0.1667, 0.3333, 0.3941], ["Si", 0.3333, 0.6667, 0.3941], ["Si", 0.3333, 0.1667, 0.3941], ["Si", 0.5, 0.5, 0.3941], ["Si", 0.6667, 0.8333, 0.3941], ["Si", 0.5, 1.0, 0.3941], ["Si", 0.6667, 0.3333, 0.3941], ["Si", 0.8333, 0.6667, 0.3941], ["Si", 0.8333, 0.1667, 0.3941], ["C", 0.1667, 0.6667, 0.3798], ["C", 0.3333, 0.0, 0.3798], ["C", 0.1667, 0.1667, 0.3798], ["C", 0.3333, 0.5, 0.3798], ["C", 0.5, 0.8333, 0.3798], ["C", 0.5, 0.3333, 0.3798], ["C", 0.6667, 0.6667, 0.3798], ["C", 0.8333, 0.0, 0.3798], ["C", 0.6667, 0.1667, 0.3798], ["C", 0.8333, 0.5, 0.3798], ["C", 0.0, 0.8333, 0.3798], ["C", 0.0, 0.3333, 0.3798], ["H", 0.1667, 0.6667, 0.3554], ["H", 0.3333, 0.0, 0.3554], ["H", 0.1667, 0.1667, 0.3554], ["H", 0.3333, 0.5, 0.3554], ["H", 0.5, 0.8333, 0.3554], ["H", 0.5, 0.3333, 0.3554], ["H", 0.6667, 0.6667, 0.3554], ["H", 0.8333, 0.0, 0.3554], ["H", 0.6667, 0.1667, 0.3554], ["H", 0.8333, 0.5, 0.3554], ["H", 0.0, 0.8333, 0.3554], ["H", 0.0, 0.3333, 0.3554], ["Si", 0.9895, 0.49, 0.9986], ["Si", 0.1602, 0.8325, 0.9977], ["Si", 0.9956, 0.999, 0.001], ["Si", 0.1611, 0.3269, 0.9982], ["Si", 0.3291, 0.6638, 0.0077], ["Si", 0.3296, 0.165, 0.0003], ["Si", 0.4969, 0.4998, 0.9983], ["Si", 0.6673, 0.8309, 0.0013], ["Si", 0.4962, 0.0001, 0.9992], ["Si", 0.6626, 0.3305, 0.0003], ["Si", 0.8293, 0.6622, 0.0008], ["Si", 0.8283, 0.1619, 0.9976], ["C", 0.1603, 0.6639, 0.0121], ["C", 0.3283, 0.9958, 0.0134], ["C", 0.1641, 0.1651, 0.0145], ["C", 0.328, 0.4959, 0.0138], ["C", 0.4977, 0.8322, 0.0138], ["C", 0.4963, 0.3329, 0.0139], ["C", 0.663, 0.6632, 0.0147], ["C", 0.8298, 0.9989, 0.015], ["C", 0.6634, 0.1636, 0.0139], ["C", 0.8298, 0.4968, 0.0147], ["C", 0.9971, 0.8311, 0.0142], ["C", 0.9965, 0.3287, 0.0133], ["Si", 0.1648, 0.6661, 0.0573], ["Si", 0.3322, 0.9995, 0.0566], ["Si", 0.1659, 0.1665, 0.0571], ["Si", 0.3322, 0.4984, 0.0577], ["Si", 0.5004, 0.834, 0.0579], ["Si", 0.4998, 0.3336, 0.0568], ["Si", 0.6664, 0.6656, 0.0572], ["Si", 0.8332, 0.0004, 0.0572], ["Si", 0.6664, 0.1664, 0.0567], ["Si", 0.8323, 0.4987, 0.0571], ["Si", 0.9999, 0.8334, 0.057], ["Si", 0.9986, 0.3315, 0.0564], ["C", 0.1667, 0.5, 0.0714], ["C", 0.3333, 0.8333, 0.0714], ["C", 0.1667, 1.0, 0.0714], ["C", 0.3333, 0.3333, 0.0714], ["C", 0.5, 0.6667, 0.0714], ["C", 0.5, 0.1667, 0.0714], ["C", 0.6667, 0.5, 0.0714], ["C", 0.8333, 0.8333, 0.0714], ["C", 0.6667, 1.0, 0.0714], ["C", 0.8333, 0.3333, 0.0714], ["C", 0.0, 0.6667, 0.0714], ["C", 0.0, 0.1667, 0.0714], ["Si", 0.1667, 0.5, 0.1145], ["Si", 0.3333, 0.8333, 0.1145], ["Si", 0.1667, 1.0, 0.1145], ["Si", 0.3333, 0.3333, 0.1145], ["Si", 0.5, 0.6667, 0.1145], ["Si", 0.5, 0.1667, 0.1145], ["Si", 0.6667, 0.5, 0.1145], ["Si", 0.8333, 0.8333, 0.1145], ["Si", 0.6667, 1.0, 0.1145], ["Si", 0.8333, 0.3333, 0.1145], ["Si", 0.0, 0.6667, 0.1145], ["Si", 0.0, 0.1667, 0.1145], ["C", 0.1667, 0.6667, 0.1288], ["C", 0.3333, 0.0, 0.1288], ["C", 0.1667, 0.1667, 0.1288], ["C", 0.3333, 0.5, 0.1288], ["C", 0.5, 0.8333, 0.1288], ["C", 0.5, 0.3333, 0.1288], ["C", 0.6667, 0.6667, 0.1288], ["C", 0.8333, 0.0, 0.1288], ["C", 0.6667, 0.1667, 0.1288], ["C", 0.8333, 0.5, 0.1288], ["C", 0.0, 0.8333, 0.1288], ["C", 0.0, 0.3333, 0.1288], ["Si", 0.1667, 0.6667, 0.1718], ["Si", 0.3333, 0.0, 0.1718], ["Si", 0.1667, 0.1667, 0.1718], ["Si", 0.3333, 0.5, 0.1718], ["Si", 0.5, 0.8333, 0.1718], ["Si", 0.5, 0.3333, 0.1718], ["Si", 0.6667, 0.6667, 0.1718], ["Si", 0.8333, 0.0, 0.1718], ["Si", 0.6667, 0.1667, 0.1718], ["Si", 0.8333, 0.5, 0.1718], ["Si", 0.0, 0.8333, 0.1718], ["Si", 0.0, 0.3333, 0.1718], ["C", 1.0, 0.5, 0.1859], ["C", 0.1667, 0.8333, 0.1859], ["C", 0.0, 0.0, 0.1859], ["C", 0.1667, 0.3333, 0.1859], ["C", 0.3333, 0.6667, 0.1859], ["C", 0.3333, 0.1667, 0.1859], ["C", 0.5, 0.5, 0.1859], ["C", 0.6667, 0.8333, 0.1859], ["C", 0.5, 1.0, 0.1859], ["C", 0.6667, 0.3333, 0.1859], ["C", 0.8333, 0.6667, 0.1859], ["C", 0.8333, 0.1667, 0.1859], ["Si", 1.0, 0.5, 0.229], ["Si", 0.1667, 0.8333, 0.229], ["Si", 0.0, 0.0, 0.229], ["Si", 0.1667, 0.3333, 0.229], ["Si", 0.3333, 0.6667, 0.229], ["Si", 0.3333, 0.1667, 0.229], ["Si", 0.5, 0.5, 0.229], ["Si", 0.6667, 0.8333, 0.229], ["Si", 0.5, 1.0, 0.229], ["Si", 0.6667, 0.3333, 0.229], ["Si", 0.8333, 0.6667, 0.229], ["Si", 0.8333, 0.1667, 0.229], ["C", 0.1667, 0.6667, 0.2433], ["C", 0.3333, 0.0, 0.2433], ["C", 0.1667, 0.1667, 0.2433], ["C", 0.3333, 0.5, 0.2433], ["C", 0.5, 0.8333, 0.2433], ["C", 0.5, 0.3333, 0.2433], ["C", 0.6667, 0.6667, 0.2433], ["C", 0.8333, 0.0, 0.2433], ["C", 0.6667, 0.1667, 0.2433], ["C", 0.8333, 0.5, 0.2433], ["C", 0.0, 0.8333, 0.2433], ["C", 0.0, 0.3333, 0.2433], ["H", 0.1667, 0.6667, 0.2677], ["H", 0.3333, 0.0, 0.2677], ["H", 0.1667, 0.1667, 0.2677], ["H", 0.3333, 0.5, 0.2677], ["H", 0.5, 0.8333, 0.2677], ["H", 0.5, 0.3333, 0.2677], ["H", 0.6667, 0.6667, 0.2677], ["H", 0.8333, 0.0, 0.2677], ["H", 0.6667, 0.1667, 0.2677], ["H", 0.8333, 0.5, 0.2677], ["H", 0.0, 0.8333, 0.2677], ["H", 0.0, 0.3333, 0.2677], ["Sc", 0.8752, 0.2785, 0.7412], ["O", 0.8454, 0.6738, 0.6608], ["O", 0.0605, 0.7594, 0.806], ["O", 0.1654, 0.8385, 0.6623], ["O", 0.5233, 0.6681, 0.8363], ["Sc", 0.0117, 0.1875, 0.684], ["Sc", 0.1684, 0.3726, 0.8735], ["O", 0.8274, 0.6608, 0.9638], ["O", 0.4914, 0.7324, 0.9128], ["O", 0.7509, 0.6621, 0.9056], ["O", 0.1511, 0.8275, 0.9602], ["O", 0.0577, 0.171, 0.8435], ["Sc", 0.943, 0.736, 0.879], ["O", 0.8677, 0.3772, 0.9038], ["O", 0.3613, 0.0005, 0.7062], ["Sc", 0.8296, 0.8243, 0.9384], ["Sc", 0.6457, 0.4597, 0.7513], ["O", 0.9188, 0.172, 0.7727], ["O", 0.5682, 0.1779, 0.8592], ["O", 0.0416, 0.1888, 0.9034], ["O", 0.1754, 0.474, 0.9109], ["O", 0.6495, 0.1345, 0.7178], ["Sc", 0.3692, 0.5282, 0.9271], ["Sc", 0.5331, 0.1895, 0.6881], ["O", 0.326, 0.1609, 0.905], ["Sc", 0.3432, 0.3879, 0.695], ["O", 0.1277, 0.6286, 0.7066], ["O", 0.2823, 0.818, 0.758], ["O", 0.3964, 0.4582, 0.8863], ["O", 0.3345, 0.6744, 0.659], ["O", 0.0251, 0.0202, 0.6609], ["Sc", 0.7987, 0.4887, 0.9313], ["Sc", 0.2458, 0.614, 0.7575], ["Sc", 0.3257, 0.8077, 0.6872], ["O", 0.1817, 0.135, 0.7716], ["Sc", 0.0251, 0.3372, 0.8052], ["O", 0.6685, 0.3528, 0.66], ["Sc", 0.4721, 0.0022, 0.7463], ["O", 0.5779, 0.0723, 0.9058], ["O", 0.012, 0.6698, 0.9176], ["B", 0.0736, 0.7963, 0.933], ["O", 0.9357, 0.881, 0.78], ["B", 0.7077, 0.25, 0.7903], ["O", 0.1639, 0.3213, 0.9609], ["O", 0.2569, 0.9916, 0.8143], ["B", 0.4604, 0.7301, 0.8184], ["O", 0.6732, 0.8354, 0.9644], ["O", 0.8655, 0.0668, 0.7164], ["B", 0.1478, 0.8578, 0.8277], ["B", 0.0535, 0.4991, 0.6902], ["B", 0.4897, 0.6781, 0.718], ["O", 0.4964, 0.9984, 0.9621], ["Sc", 0.4516, 0.4867, 0.8053], ["O", 0.6005, 0.6526, 0.715], ["Sc", 0.4942, 0.1791, 0.9345], ["O", 0.4141, 0.3088, 0.8321], ["O", 0.8359, 0.8345, 0.8531], ["O", 0.6587, 0.3289, 0.9634], ["O", 0.3499, 0.1734, 0.6607], ["O", 0.8271, 0.1572, 0.9607], ["B", 0.3295, 0.2058, 0.7631], ["O", 0.3692, 0.1064, 0.7574], ["Sc", 0.8433, 0.7193, 0.813], ["Sc", 0.4639, 0.3113, 0.8776], ["Sc", 0.6066, 0.9309, 0.9322], ["O", 0.6741, 0.8411, 0.6603], ["Sc", 0.6267, 0.7182, 0.8809], ["O", 0.8039, 0.3019, 0.8132], ["Sc", 0.6834, 0.9847, 0.6895], ["O", 0.7311, 0.3325, 0.7641], ["O", 0.0461, 0.4253, 0.8477], ["O", 0.5887, 0.1093, 0.7891], ["Sc", 0.9822, 0.7043, 0.6974], ["O", 0.2311, 0.3749, 0.8067], ["O", 0.4825, 0.509, 0.9622], ["O", 0.669, 0.5725, 0.7893], ["O", 0.1855, 0.3448, 0.66], ["O", 0.35, 0.5599, 0.7227], ["O", 0.6089, 0.3592, 0.9087], ["O", 0.8438, 0.5741, 0.8491], ["Sc", 0.191, 0.0287, 0.6903], ["O", 0.8306, 0.1525, 0.66], ["Sc", 0.8505, 0.3895, 0.8579], ["O", 0.5161, 0.3558, 0.7095], ["Sc", 0.9732, 0.0398, 0.7522], ["O", 0.5127, 0.9983, 0.661], ["O", 0.0098, 0.3698, 0.704], ["Sc", 0.158, 0.1263, 0.9327], ["O", 0.5003, 0.8172, 0.7162], ["O", 0.4528, 0.8477, 0.8277], ["O", 0.7583, 0.1287, 0.8665], ["O", 0.488, 0.4949, 0.6594], ["O", 0.1779, 0.1954, 0.7104], ["B", 0.6374, 0.1247, 0.8781], ["Sc", 0.2118, 0.1817, 0.8184], ["O", 0.7607, 0.9177, 0.9057], ["Sc", 0.9867, 0.3297, 0.9328], ["O", 0.4226, 0.3501, 0.7662], ["Sc", 0.6636, 0.54, 0.6854], ["O", 0.9709, 0.4749, 0.9622], ["O", 0.4053, 0.6596, 0.7907], ["O", 0.3263, 0.1602, 0.9632], ["O", 0.0469, 0.9003, 0.9189], ["O", 0.0625, 0.8836, 0.7233], ["O", 0.0521, 0.4562, 0.767], ["Sc", 0.4622, 0.0318, 0.8258], ["O", 0.9916, 0.9997, 0.9642], ["Sc", 0.892, 0.0462, 0.8714], ["Sc", 0.1488, 0.9022, 0.769], ["O", 0.8078, 0.5613, 0.7189], ["O", 0.0054, 0.5103, 0.6617], ["O", 0.1346, 0.8491, 0.8575]]}, "definitions": "The barrier for holes is the channel's valence edge less the insulator's, and that for electrons is the insulator's conduction edge less the channel's. By our own rule, the glass's valence edge passes over one filled level for every 20 anions, which in oxides usually puts it 0.2 to 0.7 eV under the highest, and with nitrogen can put it further. Its conduction edge passes over up to as many empty levels that are spread over fewer than ten atoms.", "run_times": ["r²SCAN and HSE06 on the channel's crystal (8 atoms): 8 s on 16 vCPUs (Intel Xeon).", "melt, quench and vibrations of the glass with PET-MAD, 6 runs (110 atoms): 2,205 to 3,128 s each on 4 vCPUs (AMD EPYC).", "r²SCAN relaxation of the glass in the DFT code, 6 runs (110 atoms): 104 to 653 s each on 16 vCPUs (AMD EPYC, Intel Xeon).", "levels of the glass in the DFT code, once with HSE06 and twice with dielectric-dependent PBE0, 6 runs (110 atoms): 317 to 787 s each on 16 vCPUs (AMD EPYC, Intel Xeon).", "melt and quench of the insulator on the channel with PET-MAD, 10 runs (280 atoms): 692 to 1,556 s each on 16 vCPUs (AMD EPYC, Intel Xeon).", "r²SCAN relaxation of the stack in the DFT code, 10 runs (376 atoms): 175 to 470 s each on 16 vCPUs (Intel Xeon)."]}